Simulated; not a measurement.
{"formula": "Na3Ca2BiO6", "space_group": "Fddd", "property": "elastic stiffness", "method": {"name": "r²SCAN, from the stresses under strains of about 1% with the atoms relaxed, at 0 K", "program": "dft", "known_error": "In our tests of r²SCAN on semiconductors and insulators without moments, the bulk modulus was typically 6% from the measured one (167 crystals), and the shear modulus 4%, mostly too high (57)."}, "notes": ["The constants are the independent ones, in Voigt's notation, with x along a and y in the plane of a and b.", "The first three moduli are a polycrystal's, as Hill's means of Reuss's and Voigt's bounds, and they give the sound speeds and the Debye temperature. The hydrostatic bulk modulus is a single crystal's, in the limit of zero pressure. The minimum conductivity is Cahill's estimate of what vibrations alone would carry in the same solid fully disordered, at high temperature, and isn't the crystal's.", "An elastically stable crystal can still have unstable vibrations.", "The values leave out spin–orbit coupling.", "The remaining notes are on the crystal's structure and ground state.", "The gap in r²SCAN is typically 20 to 30% too narrow, by our tests."], "structure": {"origin_choice": 2, "cell": {"a": 6.695, "b": 9.595, "c": 19.934}, "sites": [["Na", "8a", 0.125, 0.125, 0.125], ["Na", "16g", 0.125, 0.125, 0.2881], ["Ca", "16g", 0.125, 0.125, 0.4555], ["Bi", "8b", 0.125, 0.125, 0.625], ["O", "16f", 0.125, 0.4027, 0.125], ["O", "32h", 0.0992, 0.3711, 0.7981]], "relaxed_in": "r²SCAN", "starting_structure": "a measured one from the Crystallography Open Database"}, "values": {"bulk_modulus_GPa": 82.5, "shear_modulus_GPa": 53.3, "young_modulus_GPa": 132, "poisson_ratio": 0.23, "elastically_stable": true, "elastic_constants_GPa": {"C11": 145, "C12": 54.0, "C13": 43.9, "C22": 131, "C23": 47.5, "C33": 179, "C44": 57.6, "C55": 49.0, "C66": 60.0}, "density_g_per_cm3": 4.71, "hydrostatic_bulk_modulus_GPa": 82.1, "bulk_modulus_bounds_GPa": [82.1, 82.9], "shear_modulus_bounds_GPa": [52.7, 54.0], "universal_anisotropy_index": 0.13, "bulk_over_shear_modulus": 1.55, "young_moduli_along_x_y_z_GPa": [119, 105, 157], "linear_compressibilities_along_x_y_z_per_TPa": [4.12, 4.74, 3.31], "longitudinal_sound_speed_km_per_s": 5.71, "transverse_sound_speed_km_per_s": 3.36, "mean_sound_speed_km_per_s": 3.73, "debye_temperature_K": 468, "minimum_lattice_thermal_conductivity_W_per_m_K": 1.2}, "ground_state": {"method": "r²SCAN", "program": "dft", "energy_above_hull_meV_per_atom": 0, "magnetic_order": "none"}, "run_times": {"this_property": ["r²SCAN relaxation in a fixed cell for the elastic constants, 7 runs (24 atoms, 75 k-points): from 39 s (2 steps) to 61 s (4 steps) on 4 vCPUs (Intel Xeon), summing to 5.6 min."]}}